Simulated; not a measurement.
{"formula": "C9H14AgN3O5", "space_group": "P-1", "property": "Bader charges", "method": {"name": "r²SCAN+rVV10, with Bader's analysis of the density", "program": "our DFT code", "known_error": "In our tests on over 100 crystals, our DFT code's and VASP's mean charges of an element differed by 0.01 e in the median, and by about 0.3 e at most, in perchlorates, where our DFT code's match a calculation with all the electrons."}, "notes": ["Sites are numbered by element in the order of the structure's list, and are given only where an element's atoms differ by 0.05 e or more.", "A Bader charge is not an oxidation state: in a salt it's usually smaller, and in an alloy it also counts how the atoms share the space.", "Our own script averages the atoms' charges, and gives any maximum of the density on a bond between two like atoms of a non-metal or metalloid to those atoms.", "The remaining notes are on the crystal's structure and ground state.", "r²SCAN+rVV10 puts Cu's and Ag's filled d levels too high, so such a compound's gap is typically 0.6 to 1.1 eV too narrow, and can close."], "structure": {"cell": {"a": 7.111, "b": 9.043, "c": 9.899, "alpha": 70.93, "beta": 73.24, "gamma": 81.5}, "sites": [["Ag", "2i", 0.0912, 0.3609, 0.4147], ["C", "2i", 0.1267, 0.9807, 0.2065], ["C", "2i", 0.1656, 0.8886, 0.1121], ["C", "2i", 0.1923, 0.1314, 0.1488], ["C", "2i", 0.2535, 0.6155, 0.7237], ["C", "2i", 0.2642, 0.9422, 0.9642], ["C", "2i", 0.2911, 0.1882, 1.0003], ["C", "2i", 0.3265, 0.0942, 0.9073], ["C", "2i", 0.4599, 0.6531, 0.7138], ["C", "2i", 0.4375, 0.1522, 0.7475], ["O", "2i", -0.0338, 0.6977, 0.2854], ["O", "2i", 0.1772, 0.635, 0.1025], ["O", "2i", 0.222, 0.0414, 0.4988], ["O", "2i", 0.4467, 0.0655, 0.6681], ["O", "2i", 0.4847, 0.7188, 0.2968], ["N", "2i", 0.0994, 0.7297, 0.1702], ["N", "2i", 0.1846, 0.7019, 0.5904], ["N", "2i", 0.3875, 0.4001, 0.401], ["H", "2i", 0.0508, 0.9353, 0.3221], ["H", "2i", 0.1499, 0.6436, 0.8189], ["H", "2i", 0.1702, 0.8199, 0.5786], ["H", "2i", 0.1689, 0.2036, 0.2217], ["H", "2i", 0.2495, 0.4901, 0.7418], ["H", "2i", 0.2891, 0.6932, 0.4967], ["H", "2i", 0.2859, 0.057, 0.5681], ["H", "2i", 0.2922, 0.8681, 0.8933], ["H", "2i", 0.3341, 0.0068, 0.4287], ["H", "2i", 0.3446, 0.3051, 0.9551], ["H", "2i", 0.4122, 0.3431, 0.5025], ["H", "2i", 0.4035, 0.5164, 0.3795], ["H", "2i", 0.4691, 0.7791, 0.69], ["H", "2i", 0.4941, 0.5942, 0.8202]], "relaxed_in": "r²SCAN+rVV10", "starting_structure": "a measured one from the Crystallography Open Database"}, "values": {"mean_charges_e": {"Ag": 0.57, "C": 0.29, "O": -0.97, "N": -0.64, "H": 0.26}, "charges_of_unlike_sites_e": {"C1": 0.0, "C2": 0.23, "C3": -0.02, "C4": 0.33, "C5": 0.01, "C6": -0.03, "C7": 0.0, "C8": 0.32, "C9": 1.76, "O1": -0.52, "O2": -0.49, "O3": -1.25, "O4": -1.3, "O5": -1.29, "N1": 0.35, "N2": -1.14, "N3": -1.12, "H1": 0.14, "H2": 0.03, "H3": 0.45, "H4": 0.07, "H5": 0.06, "H6": 0.43, "H7": 0.62, "H8": 0.12, "H9": 0.62, "H10": 0.09, "H11": 0.42, "H12": 0.46, "H13": 0.05, "H14": 0.03}, "mean_basin_volumes_Å3": {"Ag": 22.0, "C": 9.1, "O": 16.2, "N": 10.8, "H": 4.7}}, "ground_state": {"method": "r²SCAN+rVV10", "program": "our DFT code", "energy_above_hull_meV_per_atom": 269, "magnetic_order": "none"}, "notes_on_the_results": {"notes": ["The remaining notes are on the crystal's structure and ground state.", "Its volume ends 7% smaller and its cell's b ends 7% shorter than in the measured structure from which it began. The calculation leaves out thermal and zero-point expansion."]}, "run_times": {"this_property": ["Our DFT code, r²SCAN+rVV10 single point with Bader charges (64 atoms, 72 k-points): 49 s on 16 vCPUs (AMD EPYC)."]}}